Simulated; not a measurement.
{"formula": "Ni0.5Pd0.5Si", "space_group": "Pnma", "property": "random alloy", "of": {"alloy": "Ni1-xPdxSi", "x": 0.5}, "method": {"name": "r²SCAN on a special quasirandom cell of 64 atoms, at 0 K and without the entropy of mixing", "program": "The DFT code, and icet 4.0 for the arrangement", "known_error": "We have no test on such alloys, and in our tests on six alloys of two metals, the mixing energy missed the measured or fitted one by 17 meV per atom on average, and by 48 in Cu–Au."}, "notes": ["Neither end member was found to have moments, and the cell was calculated without spin.", "The distances are means over each shared site's 10 nearest atoms."], "values": {"mixing_energy_meV_per_atom": 34.9, "interaction_parameter_eV_per_shared_site": 0.279, "formation_energy_eV_per_atom": -0.458, "density_g_per_cm3": 6.86, "volume_Å3_per_atom": 13.4, "volume_above_vegards_law_percent": 0.9, "mean_nearest_neighbour_distances_Å": {"Ni–Ni": 2.77, "Ni–Pd": 2.79, "Ni–Si": 2.39, "Pd–Pd": 2.82, "Pd–Si": 2.48}}, "structure": {"cell": {"a": 5.363, "b": 3.41, "c": 5.861}, "sites": [[{"Ni": 0.5, "Pd": 0.5}, "4c", 0.0044, 0.25, 0.1912], ["Si", "4c", 0.1778, 0.25, 0.5776]], "relaxed_in": "r²SCAN", "starting_structure": "one between the relaxed NiSi and PdSi, both begun in the structure of NiSi, which is a measured one from the Crystallography Open Database"}, "ground_state": {"method": "r²SCAN", "program": "dft", "energy_above_hull_meV_per_atom": 51}, "notes_on_the_results": {"notes": ["Among measured and predicted phases the hull is of NiSi2 (Fm-3m), Pd2Si (P-62m) and NiPdSi (P4/nmm), and lies 16 meV per atom below the end members in this structure, from which the mixing energy is taken.", "The mixing energy takes the end members on their usual meshes, and would be 34.4 meV per atom with them on the cell's own k-points. In our tests on small cells of metals, the k-points left errors of up to 4 meV per atom in the mixing energy.", "The structure is the supercell's average, in NiSi's symmetry, and the atoms lie up to 0.19 Å from its sites. A learned potential took the relaxation's first steps, and DFT finished it.", "The formation energy is relative to ferromagnetic fcc Ni, fcc Pd (ferromagnetic in r²SCAN, unlike the real metal; the moments lower it by about 10 meV per atom) and diamond Si.", "Another structure of this formula, one from the Materials Project in space group Pmc2_1, lies 21 meV per atom below the crystal. That structure has a formation energy of −0.479 eV per atom and 13.3 Å³ per atom, and is listed with 8 atoms in its primitive cell. On its own mesh of k-points, that structure's gap is zero in r²SCAN."]}, "run_times": {"this_property": ["r²SCAN single point, 13 runs (8 atoms): from 5 s (350 k-points, light settings) to 1.7 min (960 k-points) on 4 vCPUs, summing to 6.4 min.", "r²SCAN single point (64 atoms, 120 k-points): 16 min on 16 vCPUs (AMD EPYC).", "r²SCAN relaxation, 3 runs: from 20 s (8 atoms, 320 k-points, 5 steps) to 38 min (64 atoms, 4×4×4 k-mesh, 5 steps) on 16 vCPUs, summing to 39 min.", "r²SCAN relaxation (8 atoms, 144 k-points, 5 steps): 26 s on 4 vCPUs (AMD EPYC).", "r²SCAN single point with band energies, 2 runs (8 atoms): 8 s (480 k-points, bands at 390 k-points) and 15 s (400 k-points, bands at 315 k-points) on 16 vCPUs.", "The learned potential PET-MAD, first guess at the structure, which DFT may not use (8 atoms): 11 s on 4 vCPUs (AMD EPYC).", "The learned potential PET-MAD, relaxations of the shaken end members, with the choice of their supercell (64 atoms): 36 s on 4 vCPUs (AMD EPYC).", "icet and the learned potential PET-MAD, search for a special quasirandom structure, and its relaxation to start DFT from (64 atoms): 37 s on 4 vCPUs (AMD EPYC).", "Together these used 15 vCPU-hours.", "Its runs, timed or not, include those on its pure end members."]}}